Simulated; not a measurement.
{"step": "CH3I* → CH3* + I*", "face": "W(110)", "about": "Part of a network of reactions for the thermal atomic layer deposition of W on itself. The slab was cut from the crystal at rev-vdW-DF2's lattice (a = 3.172 Å), and is 6.7 Å thick, with its lowest 50% of atoms held. In rev-vdW-DF2's tests of this slab with Cl, CO and an adatom, a finer k-mesh than the energies' moved an energy of adsorption by up to 0.04 eV (2.1%), a wider cell (where the site was the same) by 0.010 eV (0.5%), and more held layers by 0.02 eV (0.8%), where the percentages are of those energies' mean size.", "method": "Plane-wave PAW DFT in our DFT code. rev-vdW-DF2 made the structures and vibrations, from starts that learned potentials proposed, and r²SCAN+rVV10, optB88-vdW and RPBE are single points on those structures. optB88-vdW is close kin to rev-vdW-DF2, so their agreement shows little, and RPBE has no dispersion, so it binds large fragments too weakly. A star marks what is adsorbed. Each fragment is alone in its cell on a clean face, where a film that grows is crowded and rough. Energies are electronic, with no zero-point energy unless they say so. The slab is W64, with its lowest 32 atoms held, in a cell of 1.14 nm² by 25 Å, with a dipole correction. Its k-mesh is 3×3 for structures and 3×3 for energies, which are extrapolated from a Gaussian smearing of 0.2 eV. Each energy had a search for lower electronic states. rev-vdW-DF2's also tested for a magnet, and the other methods have spin only where it found one. Wavenumbers are with the slab held still, so by the reduced mass the stretch of a bond to one of its atoms is too low, by up to about half where that atom is much the lighter. Reactants and products are each at their lowest found, and apart, from runs that aren't among those timed here. Free molecules and solids were relaxed in rev-vdW-DF2 too, in cells and meshes of their own, and each method has one cutoff for them and the slab. Atoms count as bonded within 1.22 times the sum of their covalent radii plus 0.1 Å, and hollows of different stacking aren't told apart.", "search": "The learned potential PET-MAD began 18 scans and 40 guesses with the bonds half made, and refined the lowest, which it also tried at 24 other places. Another learned potential climbed from 32 copies of the lowest tops. DFT tried 3 of the lowest paths, and a lower one may exist. Moves between sites and conformers are taken to be faster than the step. One calculator jumped between all these structures, which is the likely cause of any warning on its trajectory's energy.", "known_errors": ["Against 15 barriers of small molecules on Ru, Rh, Ir and NiAl, derived from measurements (three are those of functionals that match molecular beams, one of them RPBE), the mean absolute error was 0.41 eV (46% of the mean size) in rev-vdW-DF2, 0.50 (55%) in r²SCAN+rVV10, 0.35 (39%) in optB88-vdW and 0.16 (18%) in RPBE. On average rev-vdW-DF2 put the 7 from the gas 0.56 eV (77%) too low, the 5 splittings on the surface 0.29 eV (31%) too low and the 3 recombinations 0.28 eV (22%) too high. In rev-vdW-DF2, 29 differences between them of over 0.2 eV (0.87 on average) were 58% off, and 86% had the right sign. So rev-vdW-DF2 missed our pass mark (0.2 eV and 25%, with differences under 50% off and 85% right in sign). RPBE met it. Trends between faces are barely tested. No measured case had a halogen, a precursor or a large ligand, or was on Mo or a silicide.", "A random 162 steps were searched again on PET-MAD alone, about three times as hard and from another seed. In rev-vdW-DF2 its top was over 0.1 eV lower (about 14% of a typical barrier) in 24, and that much higher in 11. Only 10 of the lower ones were converged saddles that lead to the products, and those were at most 0.5 eV lower.", "As a test of the program alone, VASP made r²SCAN+rVV10 single points on the same structures for 1099 steps of smaller fragments without spin. Its barriers differed from our DFT code's by a mean 0.004 eV (0.6% of their mean size), and by at most 0.03."], "outcome": "The top is a saddle that was converged on DFT's forces, with a negative curvature along its mode. DFT relaxations from its two sides gave the structures before and after it. Those could stop at 0.05 eV/Å, so either may be a shelf and no true minimum.", "top_above_the_reactants_eV": {"rev-vdW-DF2": 0.28, "r²SCAN+rVV10": 0.26, "optB88-vdW": 0.3, "RPBE": 0.36, "range": "0.10 eV, 33% of their mean size (0.04 eV without RPBE)"}, "top_above_the_free_molecule_eV": {"rev-vdW-DF2": -0.95, "r²SCAN+rVV10": -1.17, "optB88-vdW": -0.9, "RPBE": -0.17, "range": "1.00 eV, 125% of their mean size (0.27 eV without RPBE)", "signs": "agree"}, "reaction_energy_eV": {"rev-vdW-DF2": -2.19, "r²SCAN+rVV10": -2.48, "optB88-vdW": -2.08, "RPBE": -1.9, "range": "0.58 eV, 27% of their mean size (0.40 eV without RPBE)", "signs": "agree"}, "rates": {"about": "By transition-state theory, at kT/h over the highest in free energy of the top and the two sides, with no tunnelling, diffusion or count of equivalent paths. Where two fragments meet, a constant is per site, and is to be multiplied by both coverages. The adsorbate's atoms vibrate harmonically on a rigid slab, with imaginary modes and those under 50 cm⁻¹ raised to that, which understates the entropy of what is loosely bound.", "°C": [200, 300, 400], "forward": {"rev-vdW-DF2_zero_point_change_to_the_top_eV": -0.06, "rev-vdW-DF2_prefactor_over_the_top_at_300_°C_per_s": "6.4e+12", "log10_rate_constant_per_s": {"rev-vdW-DF2": [10.4, 10.9, 11.2], "r²SCAN+rVV10": [10.7, 11.1, 11.4], "optB88-vdW": [10.3, 10.8, 11.1], "RPBE": [9.6, 10.2, 10.7], "range": [1.1, 0.9, 0.7], "range_without_RPBE": [0.4, 0.3, 0.3]}}, "backward": {"rev-vdW-DF2_zero_point_change_to_the_top_eV": 0.0, "rev-vdW-DF2_prefactor_over_the_top_at_300_°C_per_s": "1.1e+14", "log10_rate_constant_per_s": {"rev-vdW-DF2": [-12.3, -7.7, -4.4], "r²SCAN+rVV10": [-15.1, -10.0, -6.3], "optB88-vdW": [-11.4, -6.9, -3.7], "RPBE": [-10.0, -5.8, -2.7], "range": [5.1, 4.2, 3.6], "range_without_RPBE": [3.7, 3.1, 2.6]}}, "from_the_gas": {"about": "Of an ideal gas that is trapped at every collision, and then either leaves or takes this step, on 15 sites a nm².", "collisions_per_site_and_s_at_10_Pa": [6800.0, 6200.0, 5700.0], "log10_chance_per_collision": {"rev-vdW-DF2": [0.0, 0.0, 0.0], "r²SCAN+rVV10": [0.0, 0.0, 0.0], "optB88-vdW": [0.0, 0.0, 0.0], "RPBE": [-0.7, -0.8, -0.9], "range": [0.7, 0.8, 0.9], "range_without_RPBE": [0.0, 0.0, 0.0]}}}, "in_rev-vdW-DF2": {"apart": {"CH3I*": "I to 2 W", "CH3*": "C to 3 W", "I*": "I to 3 W"}, "along_the_path": {"before": {"eV_against_the_top_on_the_structures_mesh": -0.15, "parting_C1–I5_Å": 2.33, "bonded": "I to 3 W"}, "top": {"eV_against_the_top_on_the_structures_mesh": 0.0, "parting_C1–I5_Å": 2.64, "bonded": "I to 3 W"}, "after": {"eV_against_the_top_on_the_structures_mesh": -2.43, "parting_C1–I5_Å": 4.44, "bonded": "C to 3 W; I to 3 W"}}, "at_the_top": {"bonds_to_the_slab_Å": {"I5–W(s)": [2.8, 2.8, 2.92]}, "own_bonds_Å": {"C1–H2": 1.09, "C1–H3": 1.09, "C1–H4": 1.09}, "bader_charge_e": -0.33, "bader_charges_e": {"C1": -0.21, "H2": 0.03, "H3": 0.03, "H4": 0.03, "I5": -0.2}, "work_function_eV": {"clean": 5.02, "with_it": 4.49}, "d_band_centre_of_the_bonded_atoms_when_clean_eV": 0.0, "largest_move_of_a_slab_atom_Å": 0.08, "wavenumbers_cm-1": "202i 34i 61 79 96 133 171 492 510 922 1357 1367 2976 3114 3134", "structure_Å": "C1 0.00 0.00 3.23; H2 0.41 -0.21 4.22; H3 0.04 1.05 2.94; H4 -0.94 -0.50 3.01; I5 2.02 -1.40 2.25; W(s) 1.40 -2.95 0.01; W(s) 0.45 -0.29 0.06; W(s) 3.27 -0.29 0.01"}}, "notes": ["No barrier was sought between the gas and its adsorbed state."], "run_times": ["a search for a fragment's poses with the learned potential PET-MAD (69 atoms): 143 s on 16 vCPUs (AMD EPYC).", "a search for a step's saddles with the learned potential PET-MAD (69 atoms): 343 s on 16 vCPUs (AMD EPYC).", "rev-vdW-DF2 search for a saddle and its ends in our DFT code, with the learned potential PET-MAD choosing the steps, 2 runs (69 atoms): 1,277 to 1,409 s each on 16 vCPUs (AMD EPYC, Intel Xeon).", "rev-vdW-DF2 relaxation of a slab in our DFT code (64 atoms): 78 s on 16 vCPUs (Intel Xeon).", "rev-vdW-DF2 single point on a slab in our DFT code, with a search for lower electronic states, 3 runs (64 to 69 atoms): 122 to 337 s each on 16 vCPUs (AMD EPYC, Intel Xeon).", "r²SCAN+rVV10 single point on a slab in our DFT code, with a search for lower electronic states, 2 runs (64 to 69 atoms): 151 to 190 s each on 16 vCPUs (AMD EPYC).", "optB88-vdW single point on a slab in our DFT code, with a search for lower electronic states, 2 runs (64 to 69 atoms): 45 to 75 s each on 16 vCPUs (AMD EPYC).", "RPBE single point on a slab in our DFT code, with a search for lower electronic states, 2 runs (64 to 69 atoms): 29 to 53 s each on 16 vCPUs (AMD EPYC).", "searches for saddles and their ends with a learned potential, and not DFT (69 atoms): 32 s on one shared H100.", "rev-vdW-DF2 force constants of an adsorbate by finite differences in our DFT code (69 atoms): 1,331 s on 16 vCPUs (Intel Xeon)."]}